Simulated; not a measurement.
{"defect": "a dangling bond on Si, backed by three Si", "passivant": "O", "place": "0.8 Å into the Si₀.₇₅Ge₀.₂₅ from interface 2, strained Si₀.₇₅Ge₀.₂₅(001) under SiO₂", "stack": "SiO₂ on strained Si₀.₇₅Ge₀.₂₅(001)", "series": ["one dangling bond's passivants (at H110, a dangling bond on Si, backed by three Si) in a stack of SiO₂ on strained Si₀.₇₅Ge₀.₂₅(001), by the passivant", "O on the dangling bonds in a stack of SiO₂ on strained Si₀.₇₅Ge₀.₂₅(001)", "O, at the dangling bond that H110 leaves in a stack of SiO₂ on Si(001) (model 3), and in stacks of the same bonding, by the channel's share of Ge"], "model": "The clean cell has 208 atoms and is 10.9 × 10.9 Å in the plane. It repeats 18 Å of Si₀.₇₅Ge₀.₂₅ and 12 Å of amorphous SiO₂, with no vacuum. In the plane the Si₀.₇₅Ge₀.₂₅ has r²SCAN's lattice constant of Si (a = 5.444 Å). The alloy is ordered, but its atoms that bond to the film's anions are all Si, and so are those that bear H. Its band edges are those of a 16-atom cell of another order, which in r²SCAN lay within 0.06 eV (about 10% of the gap) of the mean of six random 64-atom ones. The film is one small, fully bonded network of about 2.2 g/cm³, which stands in for the glass. The channel's atoms with one, two and three bonds to O number 2, 5 and 2 at interface 1, and 2, 5 and 0 at interface 2. The cell has the bonds of a model of SiO₂ on Si(001). That is one of 48 networks that were annealed by switching bonds under a model of springs, with six H atoms on chosen sorts of site. The learned potential PET-MAD relaxed the lowest, and r²SCAN chose among eight for a low energy, a clean gap, a small field in the channel and a usual density. The cell was aged until 47 anneals and pushes with PET-MAD proposed nothing that r²SCAN put 0.01 eV lower. r²SCAN then relaxed its atoms and its period. A real interface has many local structures, and this is only one. The disorder of so small a cell leaves a built-in field of about 0.5 V/nm in the film, in HSE06, which shifts its levels with depth. The alloy's order has two planes of pure Si and two of half Ge in turn, which a trend with depth will follow. The three planes beside interface 2 have no Ge.", "method": "Plane-wave PAW DFT in our DFT code, with waves that fade out about a cutoff of 510 eV and end at 561, the one k-point (¼, ¼, ¼) and 0.01 eV of Gaussian smearing. The meta-GGA r²SCAN and the screened hybrid HSE06 each relaxed all the atoms, at a fixed lattice. The learned potential PET-MAD, which knows no charge, relaxed 12 starts of the bare defect and 42 with the passivant, and proposed their forms. Rough neutral single points, and then the relaxed states' orbitals, suggested which charges could be stable with the Fermi level between about -1.6 and 2.5 eV on HSE06's scale below. No charge past ±4 was tried, nor past ±2 in a cell that differs from the clean one only by an O atom or an added H. r²SCAN relaxed the likeliest forms, and any that were built by rule, with the charge +1, 0 or −1 when bare and 0 or −1 with the passivant. In each charge that the passivated one held, it also relaxed any new form among the lowest two that another learned potential found from those forms and 32 or more distortions. For the passivated defect that search had two rounds, whose starts and forms are counted together, repeats included. The second had more and other distortions, and handed up to twice as many forms to r²SCAN. HSE06 relaxed the lowest of them, and further starts. Each charge's lowest state was then solved again with a free spin and a search for lower electronic states. A charge counts only if it stays at the defect, and its periodic images are removed by this study's own solution of Komsa and Pasquarello's model for layered dielectrics. The single points are only of the charges that HSE06 holds. So small a cell can't show a shallow level. A layer's band edges are calculated apart, in the same functional on a k-mesh, and lined up by the potential at its inner atoms. They are the bulk material's, and lack a thin layer's confinement, though a monolayer's are those of the lone sheet. A crystal's have r²SCAN's shift from spin–orbit coupling, which nothing else has, and a glass's lie in the tails of its bands. No energy has vibrations or temperature.", "known_errors": "Against 10 measured activation energies of H₂'s reaction with dangling bonds and of the H's loss, with zero-point terms, HSE06 was 0.35 eV off on average (16% of their size). That missed our marks, but beat predicting no change between like cases. The others' mean misses were: HISS 0.36 eV (17%), r²SCAN 0.39 eV (18%). At the Si and Ge of a channel, its barriers counted from H₂ in the gas were on average 0.33 eV too low (21%), and its energies to free an H atom 0.48 eV too high (18%). Some of the measured barriers count from H₂ dissolved in the oxide, which could move that first error by 0.1 eV (6%) either way. Those are all in Si, SiGe, SiC or SiO₂, and no other material's, passivant's or step's energy was checked. r²SCAN's anharmonic X–H stretches were on average 2.6% from 12 measured ones, some of them on free surfaces. That failed our check, as it did no better between like cases than predicting no change. Against 10 measured levels of dangling bonds at Si and SiC under SiO₂, HSE06 was 0.58 eV off on average (28% of the gap). That failed our check, as it did no better between like cases than predicting no change. On Si its +1/0 levels were on average 0.31 eV too low (28%), and its 0/−1 levels 0.13 eV too high (12%). On SiC those of a C adatom over a second-layer C, which may not be the measured centre, were 2.01 eV too high (62%). Against 46 measured levels of main-group defects in bulk crystals, placed in the middle of such stacks' channels, HSE06 gave a value for 43, and was 0.13 eV off on average (7% of the gap). That missed our marks, but beat predicting no change between like cases. Against 24 measured levels of transition metals placed likewise, HSE06 was 0.18 eV off on average (13% of the gap). That passed our check. Against 9 measured levels in insulators, which are less surely assigned, HSE06 gave a value for 7, and was 0.54 eV off on average (8% of the insulator's calculated gap), mostly too low. That missed our marks, but beat predicting no change between like cases. Against 36 measured valence offsets at insulators, HSE06 was 0.73 eV off on average (36% of their size), mostly too low. That missed our marks, but beat predicting no change between like cases. HSE06's isotropic hyperfine couplings were a median of 22% from 9 measured ones. That missed our marks, but beat predicting no change between like cases. A 4×4 k-mesh moved r²SCAN's formation energies of seven defects by up to 0.03 eV (about 1%) in a stack on Si that is 12 Å wide, and a Si vacancy's by 0.18 eV (about 5%) in one of 11 Å. The search for forms had one round unless the method says two, and it can miss a lower one, above all in a glass. After one round, a harder search put some charge over 0.1 eV lower in r²SCAN in 18 of 70 random defects, by 0.55 eV on average (19% of those formation energies) and up to 1.3. After two, a third round did so in 8 of 50 others, by 0.47 eV on average (23% of those formation energies) and up to 1.0. A state with fewer than two unpaired electrons had our DFT code's light search for lower electronic states, and its standard one lowered none of 180 such states. In 139 defects, VASP's r²SCAN levels on the same structures differed by 0.02 eV on average (0.8% of the first layer's HSE06 gap). In 73 cases drawn at random, a wider search from another seed found a passivated form over 0.1 eV lower in r²SCAN for 21, by up to 3.44 eV (74% of its binding energy). In 69 cases, VASP's r²SCAN binding energy on the same structures differed by 0.03 eV on average (0.5%).", "notes": ["The stack was built round an H atom at this site, so a larger passivant may have less room than one that was there as the insulator grew.", "In each charge the search preferred forms in which the passivant stays as a cap on that atom. One with other bonds can be lower.", "In HSE06 the passivant isn't only a cap, as it also bonds to other atoms: in charge −1, Si128. Such a charge's energies aren't those of one bond.", "Bare: At a level outside the gap of Si₀.₇₅Ge₀.₂₅, one of the two charges would in time give its carrier to those bands. It stays at the defect here, since this thin cell's gap is wider or its own atoms hold it.", "With the passivant: None of the other charges that were tried gave HSE06 a deep level in that range. This cell can't show a shallow level.", "With the passivant: The defect may have further levels in its own layer's wider gap, since a charge whose orbital lies in the bands of Si₀.₇₅Ge₀.₂₅ can't be kept on it here."], "conventions": "Edges, levels and orbitals count from each functional's own valence edge of Si₀.₇₅Ge₀.₂₅, where that layer comes nearest to the bare defect. A built-in field makes that edge vary with depth, which moves any energy that changes the charge. A binding energy is what it takes to remove the passivant, and a reaction energy is negative where passivation gives energy off. An energy at an edge or at mid-gap has the Fermi level there in Si₀.₇₅Ge₀.₂₅, and each defect in its lowest held charge. Atoms keep their numbers in the clean stack, added ones follow those, and z runs across the layers. Each near atom is at its periodic image nearest the defect, so a bond may cross the cell's edge. An IAO charge is an atom's charge in our DFT code's intrinsic atomic orbitals.", "band_edges_eV": {"HSE06": {"Si₀.₇₅Ge₀.₂₅": {"valence": 0.0, "conduction": 0.91}, "amorphous SiO₂": {"valence": -4.39, "conduction": 3.08}}, "HISS": {"Si₀.₇₅Ge₀.₂₅": {"valence": 0.0, "conduction": 1.17}, "amorphous SiO₂": {"valence": -4.91, "conduction": 3.64}}, "TASK": {"Si₀.₇₅Ge₀.₂₅": {"valence": 0.0, "conduction": 0.84}, "amorphous SiO₂": {"valence": -4.13, "conduction": 4.37}}, "r²SCAN": {"Si₀.₇₅Ge₀.₂₅": {"valence": 0.0, "conduction": 0.57}, "amorphous SiO₂": {"valence": -3.77, "conduction": 2.59}}, "G₀W₀ from HSE06, in the bulk crystal, on HSE06's scale, with no like correction to the defect's levels": {"known_error": "G₀W₀'s edges aren't shown to be better than the hybrids'. It has no vertex terms or vibrations, its gap of Si is 1.41 eV, or 26% over the 1.12 measured at room temperature, and a start from r²SCAN made seven crystals' gaps 6 to 15% narrower.", "Si₀.₇₅Ge₀.₂₅": {"valence": -0.55, "conduction": 0.63}}}, "binding_energy_eV": {"against a free O atom": {"with both in charge −1": {"HSE06": 5.99, "HISS": 6.1, "r²SCAN": 6.27}, "at the valence edge": {"HSE06": 5.31, "HISS": 5.1, "r²SCAN": 5.83}, "at mid-gap": {"HSE06": 5.77, "HISS": 5.69, "r²SCAN": 6.12}, "at the conduction edge": {"HSE06": 5.99, "HISS": 6.1, "r²SCAN": 6.27}}}, "reaction_energy_at_mid-gap_eV": {"exchanging atoms with O₂ molecules": {"HSE06": -3.06, "HISS": -3.16, "r²SCAN": -3.29}, "from H₂O, giving off H₂": {"HSE06": -0.44, "HISS": -0.4, "r²SCAN": -0.81}}, "effect on the gap of Si₀.₇₅Ge₀.₂₅": {"bare, it has a deep level in the gap; with the passivant, it has the charge −1 across the gap, as a fixed charge or an ionised acceptor": ["HSE06", "HISS", "r²SCAN"]}, "lowest_held_charges_as_the_Fermi_level_rises_through_that_gap": {"bare": {"HSE06": ["0", "−1"], "HISS": ["0", "−1"], "TASK": ["0", "−1"], "r²SCAN": ["0", "−1"]}, "passivated": {"HSE06": ["−1"], "HISS": ["−1"], "r²SCAN": ["−1"]}}, "charge_transition_levels_eV": {"bare": {"+1/0": {"HSE06": -0.31, "HISS": -0.24, "TASK": -0.58}, "0/−1": {"HSE06": 0.68, "HISS": 1.0, "TASK": 0.53, "r²SCAN": 0.44}}, "passivated": "No deep level was found."}, "agreement_of_the_functionals": {"spread_of_the_binding_energy_at_mid-gap": "0.43 eV, or 7% of HSE06's binding energy", "all_give_the_reaction_with_the_elements_one_sign": true, "all_give_one_effect_on_the_gap": true}, "bare_at_mid-gap_in_HSE06": [{"charge": "0", "net_spin_moment_mu_B": 1, "atoms": [{"atom": "Si7", "bonds_angstrom": {"Si15": 2.346, "Si16": 2.351, "Si8": 2.411}, "bond_angles_degrees": [109.3, 109.7, 110.1], "iao_charge": -0.02, "iao_charge_in_the_clean_stack": 0.1}], "largest_move_of_a_host_atom_angstrom": {"within 5 Å": 0.09, "beyond": 0.06}, "hirshfeld_spins": {"Si7": 0.56}, "hyperfine_couplings_MHz": [{"atom": "Si7", "isotope": "Si-29", "isotropic": -278.1, "principal_values": [-415.8, -210.5, -208.0]}, {"atom": "Si23", "isotope": "Si-29", "isotropic": -43.3, "principal_values": [-47.4, -42.2, -40.4]}, {"atom": "Si24", "isotope": "Si-29", "isotropic": -38.6, "principal_values": [-42.5, -37.6, -35.8]}, {"atom": "Si8", "isotope": "Si-29", "isotropic": -15.1, "principal_values": [-25.7, -10.8, -8.6]}], "localised_orbitals": [{"eV": -0.5, "spin": "up", "filling": 1.0, "share_on_the_near_atoms": 0.47, "largest_shares": {"Si7": 0.24}}, {"eV": 0.91, "spin": "down", "filling": 0.0, "share_on_the_near_atoms": 0.67, "largest_shares": {"Si7": 0.34, "Si8": 0.06}}], "included_correction_for_periodic_images_eV": 0.0}], "passivated_in_HSE06": [{"charge": "−1", "net_spin_moment_mu_B": 0, "atoms": [{"atom": "O209", "bonds_angstrom": {"Si7": 1.599, "Si128": 1.789}, "bond_angles_degrees": [135.1], "iao_charge": -0.9}, {"atom": "Si7", "bonds_angstrom": {"O209": 1.599, "Si15": 2.371, "Si16": 2.408, "Si8": 2.488}, "bond_angles_degrees": [102.6, 103.3, 105.0, 112.6, 113.3, 118.5], "iao_charge": 0.65, "iao_charge_in_the_clean_stack": 0.1}], "new_bonds_angstrom": {"Si7–O209": 1.6, "Si128–O209": 1.79}, "largest_move_of_a_host_atom_angstrom": {"within 5 Å": 0.56, "beyond": 0.27}, "included_correction_for_periodic_images_eV": 0.1, "near_atoms_angstrom": {"O209": [-0.24, -0.18, -0.74], "Si7": [0.24, 0.18, 0.74], "Si128": [-1.25, -1.46, -1.47], "O175": [-1.74, -1.89, 0.08], "Si15": [-1.5, 1.11, 2.06], "Si16": [1.19, -1.57, 2.1], "Si8": [2.01, 1.93, 0.8], "O186": [0.1, -2.13, -2.12], "O167": [-2.15, -0.31, -2.27], "O185": [2.31, 2.47, -0.74], "O146": [2.66, -1.22, -2.21], "Si116": [1.47, -2.09, -2.91], "O170": [-0.69, 3.0, -2.45], "O181": [-2.21, -2.82, -2.19], "Si23": [-0.21, 2.43, 3.54], "Si24": [2.6, -0.3, 3.49], "O159": [0.39, 1.15, -4.19], "Si14": [1.25, 3.7, 2.23], "Si130": [-2.98, 0.43, -3.4]}}], "charges_tried_and_not_held_with_the_passivant": {"HSE06": {"0": "a hole lay in the stack's own filled states, wholly or in part"}, "r²SCAN": {"0": "a hole lay in the stack's own filled states, wholly or in part"}}, "run_times": ["r²SCAN relaxation in our DFT code, 10 runs (207 to 208 atoms): 37 to 139 s each on 16 vCPUs (AMD EPYC).", "search of the defect's forms with the learned potential PET-MAD, 3 runs (207 to 208 atoms): 106 to 262 s each on 16 vCPUs (AMD EPYC).", "r²SCAN single point with a search for lower states in our DFT code, 6 runs (207 to 208 atoms): 78 to 236 s each on 16 vCPUs (AMD EPYC).", "r²SCAN rough single points on the proposed forms in our DFT code, 2 runs (207 to 208 atoms): 39 to 61 s each on 16 vCPUs (AMD EPYC, Intel Xeon).", "HSE06 relaxation in our DFT code, 3 runs (207 to 208 atoms): 174 to 420 s each on 16 vCPUs (AMD EPYC).", "HSE06 single point with a search for lower states in our DFT code, 2 runs (208 atoms): 31 to 34 s each on one H100.", "HSE06 relaxation in our DFT code (207 atoms): 17 s on one H200.", "HSE06 single point with a search for lower states in our DFT code, 3 runs (207 atoms): 27 to 39 s each on one H200.", "HISS single point with a search for lower states in our DFT code, 4 runs (207 to 208 atoms): 49 to 67 s each on one H200.", "TASK single point with a search for lower states in our DFT code, 4 runs (207 to 208 atoms): 84 to 272 s each on 16 vCPUs (AMD EPYC).", "r²SCAN relaxation in our DFT code, 3 runs (208 atoms): 11 to 17 s each on one H100.", "relaxations with a learned potential, and not DFT, 2 runs (208 atoms): 2 to 7 s each on one shared H100.", "r²SCAN single point with a search for lower states in our DFT code (208 atoms): 11 s on one H100.", "HSE06 relaxation in our DFT code, 2 runs (208 atoms): 16 to 24 s each on one H100.", "HISS single point with a search for lower states in our DFT code (208 atoms): 45 s on one H100."]}